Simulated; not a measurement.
{"formula": "Cu5PtCl12", "space_group": "C2/m", "property": "electric field gradients and quadrupole couplings", "method": {"name": "r²SCAN+U+rVV10 (U = 3 eV on Cu)", "program": "dft", "known_error": "In our tests on 74 crystals, none a known magnet or with a U, 83 quadrupole couplings lay typically 10% from the measured ones, but small ones can be far off, and in four salts with nearly degenerate d orbitals Fe's Mössbauer splittings were mostly 1.6 to 3 times too large."}, "notes": ["The gradients are for atoms at rest. Vzz is the tensor's principal value of largest size. A coupling is the size of eQVzz/h, for the isotope's tabulated quadrupole moment Q (Stone, IAEA, INDC(NDS)-0833, 2021). A site's number counts its element's sites in the structure's order.", "Spin–orbit coupling is left out, which can move the gradients at and beside Pt. In our tests it moved some heavy elements' by next to nothing, and Bi's in Bi₂Se₃ by over half.", "The gradients are those of the magnetic state, whose order, uneven filling of the orbitals or slight distortion can give a site a gradient or an asymmetry that the structure's symmetry forbids. Where it makes a site's atoms differ, the largest is given. An NQR line leaves out the hyperfine field of that order, which would split it.", "The remaining notes are on the crystal's structure and ground state.", "In our tests on five chlorides and bromides, the gap in r²SCAN with a U was up to 1.5 eV too narrow.", "r²SCAN+U+rVV10 can choose the wrong magnetic order, or give one to a crystal that really has none.", "Where Cu is beyond divalent, the gap and the moments can be false: r²SCAN with a U gave both to LaCuO₃, whose films are paramagnetic metals (Wang et al., arXiv:2504.07369, 2025)."], "caution": "The crystal's structure or ground state is in some doubt; see the notes after the results.", "values": {"sites": {"Cu1": {"Vzz_1e21_V_per_m2": -14.7, "asymmetry": 0.08, "Vzz_axis": "at 90° to its shortest bond (to Cl)", "isotope": "63Cu", "quadrupole_coupling_size_MHz": 78.1, "highest_NQR_line_MHz": 39.1}, "Cu2": {"Vzz_1e21_V_per_m2": -13.9, "asymmetry": 0.08, "Vzz_axis": "at 90° to its shortest bond (to Cl)", "isotope": "63Cu", "quadrupole_coupling_size_MHz": 74.0, "highest_NQR_line_MHz": 37.0}, "Cu3": {"Vzz_1e21_V_per_m2": 3.83, "asymmetry": 0.14, "Vzz_axis": "at 88° to its shortest bond (to Cl)", "isotope": "63Cu", "quadrupole_coupling_size_MHz": 20.4, "highest_NQR_line_MHz": 10.2}, "Pt": {"Vzz_1e21_V_per_m2": null}, "Cl1": {"Vzz_1e21_V_per_m2": 23.0, "asymmetry": 0.01, "isotope": "35Cl", "quadrupole_coupling_size_MHz": 45.4, "highest_NQR_line_MHz": 22.7}, "Cl2": {"Vzz_1e21_V_per_m2": -10.1, "asymmetry": 0.43, "isotope": "35Cl", "quadrupole_coupling_size_MHz": 20.0, "highest_NQR_line_MHz": 10.3}, "Cl3": {"Vzz_1e21_V_per_m2": 23.8, "asymmetry": 0.21, "isotope": "35Cl", "quadrupole_coupling_size_MHz": 47.0, "highest_NQR_line_MHz": 23.7}, "Cl4": {"Vzz_1e21_V_per_m2": -10.0, "asymmetry": 0.45, "isotope": "35Cl", "quadrupole_coupling_size_MHz": 19.8, "highest_NQR_line_MHz": 10.2}}}, "structure": {"cell": {"a": 6.532, "b": 10.145, "c": 11.686, "beta": 103.37}, "sites": [["Cu", "2a", 0, 0, 0], ["Cu", "4g", 0, 0.3334, 0], ["Cu", "4h", 0, 0.1626, 0.5], ["Pt", "2d", 0, 0.5, 0.5], ["Cl", "4i", 0.1501, 0, 0.3913], ["Cl", "4i", 0.3275, 0, 0.8817], ["Cl", "8j", 0.0889, 0.3385, 0.3784], ["Cl", "8j", 0.1686, 0.1671, 0.1195]], "relaxed_in": "r²SCAN+U+rVV10 (U = 3 eV on Cu)", "starting_structure": "a calculated one from the Alexandria database"}, "ground_state": {"method": "r²SCAN+U+rVV10", "program": "dft", "energy_above_hull_meV_per_atom": 23, "magnetic_order": "ferromagnetic", "kind_of_order_is_decided_in_this_method": false}, "notes_on_the_results": {"notes": ["In 10²¹ V/m², Vzz comes out as +3.86 (asymmetry 0.72) at Pt. That isn't given as a value, since it's what is left of large parts that cancel, on which our codes have disagreed.", "By Löwdin's projections, Cu1's d orbitals hold 9.43 electrons, and dxy + dx²−y² − (dxz + dyz)/2 − dz² is −0.53, with z along the axis of Vzz; Cu2's d orbitals hold 9.44 electrons, and dxy + dx²−y² − (dxz + dyz)/2 − dz² is −0.52, with z along the axis of Vzz; Cu3's d orbitals hold 9.89 electrons, and dxy + dx²−y² − (dxz + dyz)/2 − dz² is −0.03, with z along the axis of Vzz. These counts move charge from anions to cations, so they compare only between sites with like neighbours, and to about 0.03 electron. A positive imbalance makes Vzz more positive, but uneven p orbitals, which aren't counted, often outweigh it.", "The remaining notes are on the crystal's structure and ground state.", "The crystal's relaxation moved far from the starting structure.", "The magnetic order is undecided, since the lowest states are too close to rank with confidence.", "The electrons with a U may settle in several states, and this is the lowest that a search found in this cell."]}, "run_times": {"this_property": ["r²SCAN+U+rVV10 single point with electric field gradients, 2 runs (18 atoms, spin-polarised): 2.2 min (288 k-points) and 4.3 min (605 k-points) on 16 vCPUs (Intel Xeon).", "r²SCAN+U+rVV10 single point (18 atoms, 320 k-points, spin-polarised): 3.4 min on 16 vCPUs (Intel Xeon).", "Together these used 2.6 vCPU-hours."]}}